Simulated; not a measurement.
{"film": "amorphous Ga–Zn oxide (Ga:Zn = 1:1)", "defect": "one added H", "method": "Plane-wave PAW DFT in VASP 6.6.1, with the potentials In_d, Ga_d_GW, Zn, O and H, at 450 eV, in a periodic amorphous cell of about 72 metal atoms, made self-consistent at the one k-point (¼, ¼, ¼). Each run begins with a rough one in PBEsol, which in a charged cell gives a BRMIX warning, as it starts from neutral atoms. Every run is a single point at a structure that r²SCAN relaxed in our DFT code, in a cell that a learned potential had quenched. A defect's structure is a minimum from a search about one site. It needn't be the lowest there, nor its charge the stable one. The cell has one defect for about 100 O, and a uniform background cancels any charge. Its O are matched to the perfect film's by the least movement, which also names any vacant site, and a distance from the defect is from the nearest of that site and its H. The O K edge is the absorption of X-rays by one O's 1s electron, in the dipole approximation, as the mean of three polarisations. The cell is made self-consistent, without spin, with a whole 1s electron or half of one taken from that O and from the cell, in the meta-GGA r²SCAN or LAK. With that density held, the empty levels are found at four special k-points. A line's energy is its level, plus the cost in total energy of the whole hole in the same functional, plus one constant for each method, which puts crystalline ZnO's highest peak at 537.6 eV, the median of seven published spectra, which span 1.1 eV. Lines are Gaussians, 1 eV wide at half height, and there are no vibrations or excitations of a second electron. Everything is for 528 to 548 eV. The edge is where the cross-section first reaches 0.25 Mb, the mean energy is weighted by it, and a peak is a maximum that stands out by 3% of the highest. An initial-state shift is the depth of r²SCAN's 1s level with no hole, less the mean in the perfect cell. For that, the levels of the half of the atoms that lie furthest from the defect are aligned with the perfect cell's. The O is the hydroxyl's, or at a vacancy the one within 4 Å whose level the vacancy changes most, up or down. It's compared with the O at the same site of the perfect film. A film's spectrum would be the mean over all its O. The initial-state shifts aren't corrected for the charged defect's periodic images or background. In, Ga and Zn count as bonded to O within 2.65, 2.35 and 2.5 Å, and to H within 2.45, 2.2 and 2.25, and H to O within 1.3.", "film's_making": "The film is modelled by 8 cubic, periodic and stoichiometric cells of 162 atoms, with no surface and no hydrogen of their own. A learned potential cooled each from a melt, at 10 K/ps from 1,900 to 700 K, at no pressure. r²SCAN relaxed the cells to zero pressure, though a cube keeps a shear stress of about 1 GPa, and aged them: it put a vacancy (neutral, and +2) or a proton at each O, or a hydride beside each metal atom, relaxed, undid that and relaxed again, and kept any form that was over 0.04 eV lower with no O–O or metal–metal bond. A wider search can still find lower ones. A sputtered or ALD film isn't made so, and its structure may differ.", "known_errors": "At three sites in r²SCAN with a whole hole, a 3×3×3 mesh in place of the four k-points changed the cross-section by 1% on average, and moved the edge and peaks by at most 0.1 eV, though a faint peak can come or go. No larger cell was tried, and no second code has repeated a spectrum.", "lab_check": "Six measured peaks of crystalline β-Ga₂O₃, In₂O₃ and Mg(OH)₂ were compared with our nearest ones. On the scale that we had fixed beforehand, from the highest peaks of ZnO and MgO, r²SCAN's with a whole hole were 1.0 eV off on average, or 30% of the peaks' spacing, which misses our bar of 15%. That matched different peaks of MgO, so after seeing the spectra we set the scale here on ZnO alone. On it the miss is 0.5 eV (15%) with a whole hole in either functional, which is no fresh test. Half a hole does as well on the oxides, but gives no separate first peak in the hydroxide. The heights weren't checked, and we found no measured spectrum of a film like these or of a defect.", "series": "O K edges: added H atoms in amorphous Ga–Zn oxide (Ga:Zn = 1:1)", "cell": {"name": "cell 6, site 89", "atoms_with_no_defect": "Ga36 Zn36 O90", "side_Å": 12.66, "film's_density_g/cm³": 5.17}, "charge": "+1", "hydrogen_is": "a hydroxyl", "atoms_within_4_Å_of_the_defect_or_described_below,_by_their_numbers_in_this_cell,_xyz_in_Å": "H 162: 0.00 0.00 0.00; O 148: 0.88 -0.26 0.35; O 117: -1.95 0.00 0.23; Ga 21: 1.11 0.70 2.00; Ga 22: 2.21 -0.95 -0.80; Ga 13: -1.83 -1.81 0.27; O 126: -0.18 1.94 1.73; O 89: -1.01 -2.37 -1.31; Zn 48: -1.96 1.23 1.82; Zn 65: -0.02 3.07 0.19; O 83: 2.36 0.30 -2.13; O 121: -0.26 2.73 -1.70; O 136: -1.00 -2.50 1.81; Zn 70: 1.14 1.87 -2.59; Zn 45: -1.01 -1.44 -3.06; O 150: 0.78 -0.47 3.42; O 129: 1.96 -2.72 -1.27; Zn 69: -3.61 0.69 -0.60; O 125: 3.40 -1.54 0.52; Zn 71: -0.86 -1.40 3.43; O 88: 2.89 0.91 2.37; O 92: 1.86 3.38 0.54", "about_this_form": ["The film doesn't go back once this defect is undone, so its changes include a lasting rearrangement."], "O": "atom 148", "is": "a hydroxyl's O", "neighbours_(and_how_many_O_each_metal_has)": "Ga at 1.89 Å (4 O), Ga at 1.92 Å (4 O); H at 0.982 Å", "from_the_defect_Å": 0.98, "in_the_perfect_film": "Ga at 1.86 Å (4 O), Ga at 1.89 Å (4 O), Ga at 1.89 Å (4 O)", "moved_from_there_Å": 0.26, "initial-state_shift_in_r²SCAN_eV": 1.12, "of_which_the_change_from_the_perfect_film_eV": 0.62, "absorption_in_the_perfect_film": {"cross-section_in_Mb_at_every_0.5_eV_from_528_eV": {"r²SCAN, whole hole": "0.00 0.00 0.00 0.00 0.00 0.00 0.00 0.00 0.01 0.05 0.18 0.44 0.76 1.02 1.13 1.19 1.08 0.91 0.91 0.99 1.04 0.98 0.84 0.76 0.67 0.57 0.52 0.52 0.53 0.52 0.45 0.39 0.35 0.33 0.34 0.32 0.29 0.26 0.24 0.24 0.24", "r²SCAN, half a hole": "0.00 0.00 0.00 0.00 0.00 0.00 0.00 0.01 0.03 0.09 0.19 0.34 0.53 0.69 0.87 1.02 1.00 0.95 0.98 1.15 1.33 1.24 1.11 1.09 0.97 0.81 0.74 0.72 0.74 0.68 0.60 0.52 0.47 0.46 0.44 0.40 0.36 0.32 0.30 0.28 0.27", "LAK, whole hole": "0.00 0.00 0.00 0.00 0.00 0.00 0.00 0.00 0.01 0.06 0.21 0.48 0.79 1.01 1.09 1.15 1.04 0.87 0.89 0.96 1.00 0.93 0.79 0.71 0.64 0.56 0.52 0.51 0.51 0.51 0.44 0.39 0.35 0.34 0.33 0.31 0.28 0.25 0.23 0.23 0.23"}, "peaks_in_eV_(and_Mb)": {"r²SCAN, whole hole": "535.5 (1.19), 538.0 (1.04)", "r²SCAN, half a hole": "535.6 (1.03), 538.1 (1.33)", "LAK, whole hole": "535.5 (1.15), 538.0 (1.00)"}, "edge_eV": {"r²SCAN, whole hole": 533.17, "r²SCAN, half a hole": 533.22, "LAK, whole hole": 533.08}, "mean_energy_eV": {"r²SCAN, whole hole": 538.83, "r²SCAN, half a hole": 539.41, "LAK, whole hole": 538.79}}, "absorption_with_the_defect": {"cross-section_in_Mb_at_every_0.5_eV_from_528_eV": {"r²SCAN, whole hole": "0.00 0.00 0.00 0.00 0.00 0.00 0.00 0.00 0.00 0.00 0.01 0.04 0.10 0.25 0.50 0.80 1.05 1.28 1.47 1.38 1.22 1.34 1.30 1.04 0.87 0.74 0.62 0.55 0.48 0.45 0.46 0.47 0.43 0.40 0.39 0.38 0.38 0.38 0.39 0.40 0.39", "r²SCAN, half a hole": "0.00 0.00 0.00 0.00 0.00 0.00 0.00 0.00 0.00 0.00 0.02 0.05 0.10 0.20 0.32 0.44 0.58 0.76 0.91 0.95 1.00 1.27 1.55 1.50 1.40 1.33 1.09 0.82 0.69 0.68 0.70 0.64 0.58 0.55 0.54 0.51 0.48 0.48 0.49 0.47 0.45", "LAK, whole hole": "0.00 0.00 0.00 0.00 0.00 0.00 0.00 0.00 0.00 0.00 0.01 0.04 0.11 0.25 0.50 0.81 1.06 1.29 1.51 1.39 1.15 1.23 1.22 1.00 0.84 0.73 0.63 0.55 0.48 0.45 0.45 0.46 0.43 0.40 0.39 0.38 0.37 0.36 0.37 0.39 0.38"}, "peaks_in_eV_(and_Mb)": {"r²SCAN, whole hole": "537.1 (1.48), 538.7 (1.37)", "r²SCAN, half a hole": "539.1 (1.56)", "LAK, whole hole": "537.1 (1.52), 538.7 (1.27)"}, "edge_eV": {"r²SCAN, whole hole": 534.5, "r²SCAN, half a hole": 534.73, "LAK, whole hole": 534.49}, "mean_energy_eV": {"r²SCAN, whole hole": 539.77, "r²SCAN, half a hole": 540.64, "LAK, whole hole": 539.74}}, "change_from_the_perfect_film_eV": {"edge": {"r²SCAN, whole hole": 1.34, "r²SCAN, half a hole": 1.51, "LAK, whole hole": 1.41}, "mean energy": {"r²SCAN, whole hole": 0.94, "r²SCAN, half a hole": 1.23, "LAK, whole hole": 0.95}}, "run_times": ["r²SCAN ground state, with core levels and field gradients, in VASP, 2 runs (162 to 163 atoms): 520 to 529 s each on 16 vCPUs (AMD EPYC).", "r²SCAN single point with a core hole, and its absorption at that density, in VASP, 2 runs (162 to 163 atoms): 1,887 to 3,417 s each on 16 vCPUs (AMD EPYC, Intel Xeon).", "r²SCAN single point with half a core hole, and its absorption at that density, in VASP, 2 runs (162 to 163 atoms): 1,299 to 2,032 s each on 16 vCPUs (AMD EPYC, Intel Xeon).", "LAK single point with a core hole, and its absorption at that density, in VASP, 2 runs (162 to 163 atoms): 1,621 to 1,901 s each on 16 vCPUs (Intel Xeon).", "LAK ground state, with core levels and field gradients, in VASP, 2 runs (162 to 163 atoms): 487 to 725 s each on 16 vCPUs (AMD EPYC, Intel Xeon)."]}